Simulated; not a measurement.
{"material": "amorphous SiO₂/largely crystalline HfO₂ with an oxide layer of 50% Be and 50% C, at 3.6×10¹⁴ cations/cm²", "family": "thinner and thicker dipole layers between amorphous silica and largely crystalline hafnia", "design": {"dopant": "Be", "codopant": "C", "share": 50, "cations": 4}, "added_cations_1e14_per_cm2": {"Be": 1.81, "C": 1.81}, "method": "Learned potentials made this structure. NEP89 quenched the two films, and PET-MAD relaxed them, and then, with every mass set to 25 u, melted the middle of the stack at 5000 K, held it at 3200 K for 4.5 ps, cooled it to 1400 K in 9 ps and then to 100 K, and relaxed it. r²SCAN at 500 eV (PAW, Γ point, dipole correction) then relaxed it for up to 12 steps, towards 0.12 eV/Å. Atoms tagged 0 stayed where the potentials put them, and those tagged 2 moved as one body. The undoped stacks' and crystalline oxides' values were calculated beforehand in the DFT code, with the same PAW files. A threshold shift is the vacuum step of a blank, which is the same stack with a layer of HfO₂, less this stack's. In trials with C alone, at eight cations a cell, no chain of bonds joined the silica to the hafnia in 12 of 16 cells. The shift of such a cell is that of two separate faces with the oxide between them, and not of a bonded gate stack. About half of the carbon was free CO₂. The blank's layer has as many cations as this one. What HSE06 adds to the blank is taken from a blank with eight. No cell was tested for whether bonds still join the silica to the hafnia.", "check_against_measurements": "At this dose the method failed its check. With La, Al and Y, mean shifts from the blank were 0.165 V off, where predicting no shift gives 0.166, though the three came out in the measured order. From the stack with no layer, which wasn't the check's zero, they were 0.05 V off. The measured values were interpolated or scaled from other doses, and the other elements and quantities are unchecked at this one. No measured shift was compared for Be. No measured shift was compared for C.", "limits": "There is no silicon channel, gate metal or fixed charge, and the layer was put at the interface by hand. The potentials have no explicit long-range electrostatics. PET-MAD's energies favour large dipoles more than r²SCAN's do, so it probably exaggerates differences between layers. The slab's free faces can set its gap. The melt's height is fixed by an assumed volume for each oxide, which the added thickness mostly repeats.", "note": "This is one small glass. Its step scatters from glass to glass by 0.6 to 1.2 V, depending on the layer, so only the mean of many is a prediction. A state's shares are as the DFT code divides it among the atoms, and another division would give other shares.", "zero_of_the_shifts": "The blank only adds HfO₂ to HfO₂, which should shift nothing, yet its vacuum step lies 0.21 ± 0.05 V from that of the stack with no layer, for an unknown cause. So the zero of these shifts is unsure by about that much, and those from the blank were mostly more negative than the measured ones. This layer's mean shift is negative from the blank and positive from the stack with no layer, so the calculation doesn't show which way it moves a threshold.", "threshold_shift_of_all_cells_V": {"mean": -0.078, "standard_error": 0.097, "cells": 120, "mean_from_the_stack_with_no_layer": 0.145}, "r2SCAN": {"vacuum_step_hafnia_less_silica_eV": -2.32, "slab_gap_eV": 3.598, "highest_filled_state_shares": {"O": 0.94, "Si": 0.04, "Hf": 0.01, "C": 0.0, "Be": 0.02}, "lowest_empty_state_shares": {"O": 0.39, "Si": 0.0, "Hf": 0.6, "C": 0.01, "Be": 0.0}, "threshold_shift_V": 0.949, "largest_force_left_eV_per_angstrom": 0.112, "dopants": {"Be": {"effective_coordination_number": 2.95, "oxygen_bond_angstrom": 1.563, "share_of_its_oxygens_on_Si": 0.6, "share_of_its_oxygens_on_Hf": 0.4}, "C": {"effective_coordination_number": 2.48, "oxygen_bond_angstrom": 1.218, "share_of_its_oxygens_on_Si": 0.0, "share_of_its_oxygens_on_Hf": 0.6}}, "Si_O_Si_bridges": 44, "oxygens_on_one_Si": 8, "O_O_bonds": 0}, "structure_from_the_learned_potentials": {"cell_angstrom": [10.5, 10.5, 28.0], "elements": "O O O O O O O O O Si O O Si Si O Si Si Si O O O O O O O Si O O O O O Si O O O O O O O O O O Si Si Si O Si O O O Si O O O Si Si O O Si Si Si O Si O Si Si O O Si O Si Si O Hf O O O O O O O Hf Hf O O O Hf Hf O Hf O O O Hf Hf O Hf O O O Hf O O O O O O Hf O O O O Hf O O Hf O Hf Hf O O O O Hf O Hf O O O O O Hf O Hf Hf O Hf Hf O Hf O Hf O O C O Be Be O O O O C O", "tags": "1001000100101011101011011101100011011110001100100000001011101111101100002221211212211121211222111111121212112122211111221221121112222212212221221111111111", "positions_angstrom": [[2.118, 2.427, 10.42], [7.977, 2.748, 6.978], [0.426, 9.484, 7.56], [3.822, 9.126, 12.773], [2.584, 2.646, 5.85], [4.185, 0.449, 6.312], [9.515, 9.741, 5.374], [1.491, 5.862, 9.879], [2.039, 4.202, 7.877], [7.746, 1.691, 8.174], [2.263, 0.192, 14.426], [6.371, 1.012, 7.717], [3.157, 1.795, 9.315], [0.568, 9.525, 5.934], [5.934, 4.27, 13.601], [5.115, 4.43, 9.492], [1.479, 5.992, 11.476], [9.56, 9.828, 8.348], [6.294, 10.345, 10.507], [1.297, 8.131, 5.436], [8.636, 6.264, 10.115], [3.841, 0.428, 9.878], [8.597, 4.931, 5.736], [8.76, 8.197, 11.984], [7.537, 2.044, 9.752], [1.913, 3.076, 11.893], [0.085, 3.268, 6.348], [7.604, 5.852, 12.377], [5.347, 4.683, 11.071], [8.351, 9.051, 7.592], [9.152, 0.88, 8.178], [5.559, 10.349, 6.97], [1.049, 2.403, 14.939], [10.447, 6.216, 12.002], [2.138, 6.81, 7.612], [0.434, 9.673, 12.155], [9.754, 9.325, 9.845], [6.558, 1.985, 12.22], [2.257, 4.67, 11.989], [9.245, 4.48, 8.32], [2.243, 1.184, 8.003], [7.773, 6.522, 7.688], [8.855, 6.605, 11.666], [4.093, 7.797, 11.902], [9.147, 3.828, 6.812], [1.614, 5.299, 5.554], [2.556, 1.781, 14.483], [8.038, 7.598, 5.351], [1.598, 0.23, 5.601], [6.657, 4.666, 8.947], [1.607, 3.85, 6.358], [4.051, 5.562, 8.87], [10.165, 6.702, 6.716], [6.602, 9.758, 5.83], [7.198, 1.111, 11.081], [1.216, 6.734, 6.277], [0.38, 3.038, 12.446], [5.083, 6.716, 12.573], [4.981, 9.758, 9.766], [2.69, 1.112, 6.433], [6.011, 5.335, 12.422], [2.459, 7.264, 11.909], [9.493, 9.556, 11.419], [4.543, 8.328, 10.445], [10.422, 3.265, 13.997], [8.066, 5.465, 8.868], [4.366, 2.964, 9.165], [8.569, 0.356, 11.623], [8.619, 6.443, 6.315], [5.19, 9.317, 8.201], [2.451, 5.576, 8.625], [8.099, 9.102, 5.981], [5.502, 3.895, 20.832], [4.032, 7.395, 22.219], [2.736, 2.148, 22.594], [1.549, 5.716, 19.022], [5.179, 9.145, 22.645], [7.035, 5.522, 18.951], [4.498, 3.631, 17.595], [8.031, 3.896, 20.642], [2.826, 2.287, 12.958], [6.618, 5.645, 21.123], [1.368, 2.148, 21.119], [1.567, 3.96, 16.979], [6.378, 7.384, 17.12], [2.197, 7.63, 14.651], [1.369, 9.147, 21.117], [0.164, 5.388, 16.449], [10.43, 2.145, 22.646], [2.606, 0.234, 18.494], [6.632, 0.29, 16.969], [2.737, 9.15, 22.592], [2.736, 5.651, 22.593], [4.032, 0.395, 22.222], [8.131, 3.597, 18.534], [8.966, 1.331, 16.506], [2.792, 4.099, 18.52], [3.814, 2.195, 15.364], [4.013, 8.991, 18.823], [9.294, 6.577, 17.252], [5.417, 9.276, 17.474], [2.782, 7.397, 20.635], [4.239, 0.547, 17.389], [5.177, 5.644, 22.645], [3.524, 8.113, 16.418], [7.986, 5.648, 22.598], [6.858, 2.096, 18.946], [5.442, 2.068, 16.534], [0.252, 3.897, 20.833], [6.735, 9.202, 18.995], [0.253, 7.397, 20.832], [10.43, 9.147, 22.645], [9.283, 7.396, 22.225], [8.994, 2.666, 14.222], [9.572, 3.937, 17.188], [5.748, 5.408, 17.442], [1.711, 6.942, 16.679], [1.939, 9.184, 13.314], [4.031, 3.894, 22.223], [8.032, 0.396, 20.64], [9.517, 2.007, 18.839], [7.988, 2.148, 22.599], [8.034, 7.395, 20.64], [0.295, 2.143, 17.193], [9.141, 9.217, 18.162], [6.619, 2.147, 21.125], [4.05, 5.937, 18.364], [6.636, 2.013, 14.93], [1.867, 2.209, 18.925], [2.782, 0.397, 20.636], [5.504, 0.397, 20.832], [9.285, 0.395, 22.223], [0.253, 0.396, 20.828], [1.367, 5.648, 21.119], [2.67, 7.461, 18.588], [5.179, 2.146, 22.649], [6.62, 9.146, 21.122], [8.199, 0.448, 18.314], [5.506, 7.396, 20.831], [9.282, 3.896, 22.226], [7.988, 9.149, 22.597], [8.117, 7.595, 18.43], [2.779, 3.897, 20.638], [10.429, 5.647, 22.647], [2.5, 7.592, 15.863], [1.496, 9.063, 19.013], [6.399, 2.769, 13.526], [8.179, 1.927, 15.246], [10.162, 8.695, 14.798], [1.296, 0.476, 17.074], [7.884, 9.092, 14.899], [0.035, 4.801, 14.581], [9.018, 8.902, 14.844], [6.86, 3.831, 16.926]]}, "structure_after_r2SCAN": {"cell_angstrom": [10.5, 10.5, 28.0], "elements": "O O O O O O O O O Si O O Si Si O Si Si Si O O O O O O O Si O O O O O Si O O O O O O O O O O Si Si Si O Si O O O Si O O O Si Si O O Si Si Si O Si O Si Si O O Si O Si Si O Hf O O O O O O O Hf Hf O O O Hf Hf O Hf O O O Hf Hf O Hf O O O Hf O O O O O O Hf O O O O Hf O O Hf O Hf Hf O O O O Hf O Hf O O O O O Hf O Hf Hf O Hf Hf O Hf O Hf O O C O Be Be O O O O C O", "tags": "1001000100101011101011011101100011011110001100100000001011101111101100002221211212211121211222111111121212112122211111221221121112222212212221221111111111", "positions_angstrom": [[2.038, 2.383, 10.414], [7.977, 2.748, 6.978], [0.426, 9.484, 7.56], [3.714, 9.013, 12.862], [2.584, 2.646, 5.85], [4.185, 0.449, 6.312], [9.515, 9.741, 5.374], [1.483, 5.794, 9.889], [2.039, 4.202, 7.877], [7.746, 1.691, 8.174], [2.082, -0.017, 14.494], [6.371, 1.012, 7.717], [3.124, 1.789, 9.326], [0.568, 9.525, 5.934], [5.849, 4.212, 13.588], [5.107, 4.419, 9.48], [1.41, 5.908, 11.483], [9.56, 9.828, 8.348], [6.267, 10.304, 10.49], [1.297, 8.131, 5.436], [8.607, 6.26, 10.126], [3.815, 0.424, 9.885], [8.597, 4.931, 5.736], [8.696, 8.174, 11.988], [7.515, 2.024, 9.757], [1.699, 2.96, 11.892], [0.085, 3.268, 6.348], [7.558, 5.81, 12.391], [5.32, 4.659, 11.061], [8.351, 9.051, 7.592], [9.152, 0.88, 8.178], [5.559, 10.349, 6.97], [0.705, 2.144, 14.88], [10.39, 6.193, 12.011], [2.138, 6.81, 7.612], [0.37, 9.64, 12.143], [9.709, 9.307, 9.845], [6.442, 1.934, 12.192], [2.066, 4.545, 12.055], [9.245, 4.48, 8.32], [2.243, 1.184, 8.003], [7.773, 6.522, 7.688], [8.799, 6.582, 11.678], [4.033, 7.747, 11.914], [9.147, 3.828, 6.812], [1.614, 5.299, 5.554], [2.24, 1.588, 14.48], [8.038, 7.598, 5.351], [1.598, 0.23, 5.601], [6.657, 4.666, 8.947], [1.607, 3.85, 6.358], [4.051, 5.562, 8.87], [10.165, 6.702, 6.716], [6.602, 9.758, 5.83], [7.14, 1.081, 11.069], [1.216, 6.734, 6.277], [0.139, 2.908, 12.396], [5.038, 6.672, 12.573], [4.94, 9.743, 9.764], [2.69, 1.112, 6.433], [5.966, 5.291, 12.422], [2.416, 7.163, 11.904], [9.424, 9.534, 11.412], [4.47, 8.339, 10.477], [10.098, 3.016, 13.936], [8.066, 5.465, 8.868], [4.324, 2.963, 9.178], [8.505, 0.332, 11.636], [8.619, 6.443, 6.315], [5.19, 9.317, 8.201], [2.451, 5.576, 8.625], [8.099, 9.102, 5.981], [4.98, 3.597, 20.776], [3.511, 7.097, 22.163], [2.215, 1.85, 22.538], [1.035, 5.425, 18.953], [4.657, 8.847, 22.589], [6.514, 5.235, 18.913], [4.079, 3.331, 17.664], [7.51, 3.598, 20.586], [2.535, 2.092, 12.964], [6.097, 5.347, 21.067], [0.846, 1.85, 21.063], [1.113, 3.664, 16.941], [5.893, 7.104, 17.081], [1.846, 7.373, 14.573], [0.848, 8.849, 21.061], [-0.292, 5.098, 16.449], [9.908, 1.847, 22.59], [2.129, -0.053, 18.437], [6.163, -0.028, 16.868], [2.216, 8.852, 22.536], [2.214, 5.353, 22.537], [3.51, 0.097, 22.166], [7.645, 3.31, 18.481], [8.514, 1.037, 16.458], [2.328, 3.811, 18.475], [3.447, 2.086, 15.392], [3.513, 8.71, 18.784], [8.824, 6.27, 17.274], [4.911, 9.0, 17.417], [2.26, 7.099, 20.579], [3.777, 0.289, 17.361], [4.655, 5.346, 22.589], [3.059, 7.845, 16.408], [7.465, 5.35, 22.542], [6.353, 1.802, 18.849], [5.066, 1.809, 16.521], [-0.27, 3.6, 20.777], [6.225, 8.933, 18.944], [-0.269, 7.099, 20.776], [9.909, 8.849, 22.589], [8.761, 7.098, 22.169], [8.687, 2.36, 14.158], [9.107, 3.641, 17.154], [5.253, 5.133, 17.39], [1.244, 6.665, 16.577], [1.805, 9.021, 13.308], [3.509, 3.596, 22.167], [7.511, 0.099, 20.584], [9.017, 1.707, 18.796], [7.467, 1.85, 22.544], [7.512, 7.098, 20.584], [-0.166, 1.854, 17.162], [8.645, 8.92, 18.134], [6.098, 1.849, 21.069], [3.533, 5.651, 18.289], [6.274, 1.84, 14.901], [1.357, 1.914, 18.88], [2.26, 0.099, 20.58], [4.982, 0.099, 20.776], [8.763, 0.097, 22.167], [-0.268, 0.099, 20.772], [0.846, 5.35, 21.063], [2.164, 7.181, 18.529], [4.657, 1.848, 22.593], [6.098, 8.848, 21.066], [7.708, 0.144, 18.242], [4.984, 7.098, 20.775], [8.76, 3.598, 22.17], [7.466, 8.851, 22.541], [7.604, 7.306, 18.376], [2.258, 3.599, 20.582], [9.908, 5.349, 22.591], [2.067, 7.317, 15.799], [0.994, 8.774, 18.954], [6.218, 2.681, 13.508], [7.808, 1.66, 15.175], [10.016, 8.747, 14.813], [0.833, 0.191, 17.012], [7.697, 8.811, 14.91], [-0.361, 4.535, 14.58], [8.851, 8.79, 14.858], [6.403, 3.588, 16.877]]}, "run_times": ["melt and quench of 2 cells with the learned potential PET-MAD, 64 runs (154 atoms): 2,190 to 4,213 s each on 4 vCPUs (AMD EPYC, Intel Xeon).", "r²SCAN relaxation, 121 runs (154 atoms): 111 to 4,008 s each on 16 vCPUs (AMD EPYC, Intel Xeon).", "HSE06 single point, 4 runs (154 atoms): 328 to 388 s each on 16 vCPUs (AMD EPYC)."]}